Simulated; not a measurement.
{"formula": "Li4IrTcO6", "space_group": "C2", "property": "Bader charges", "method": {"name": "r²SCAN, with Bader's analysis of the density", "program": "our DFT code", "known_error": "In our tests on over 100 crystals, our DFT code's and VASP's mean charges of an element differed by 0.01 e in the median, and by about 0.3 e at most, in perchlorates, where our DFT code's match a calculation with all the electrons."}, "notes": ["A Bader charge is not an oxidation state: in a salt it's usually smaller, and in an alloy it also counts how the atoms share the space.", "Our own script averages the atoms' charges, and gives any maximum of the density on a bond between two like atoms of a non-metal or metalloid to those atoms.", "The values leave out spin–orbit coupling.", "The remaining notes are on the crystal's structure and ground state.", "r²SCAN can choose the wrong magnetic order, or give one to a crystal that really has none."], "caution": "The crystal's structure or ground state is in some doubt; see the notes after the results.", "structure": {"cell": {"a": 5.195, "b": 8.422, "c": 5.207, "beta": 110.11}, "sites": [["Li", "2a", 0, 0, 0], ["Li", "2a", 0, 0.3278, 0], ["Li", "2a", 0, 0.656, 0], ["Li", "2b", 0, 0.4967, 0.5], ["Ir", "2b", 0, 0.149, 0.5], ["Tc", "2b", 0, 0.8432, 0.5], ["O", "4c", 0.241, 0.6685, 0.7242], ["O", "4c", 0.2468, 0.4915, 0.2367], ["O", "4c", 0.2496, 0.3216, 0.7228]], "relaxed_in": "r²SCAN", "starting_structure": "a calculated one from the Open Quantum Materials Database"}, "values": {"mean_charges_e": {"Li": 0.9, "Ir": 1.51, "Tc": 2.08, "O": -1.2}, "mean_basin_volumes_Å3": {"Li": 2.8, "Ir": 12.2, "Tc": 9.9, "O": 12.2}}, "ground_state": {"method": "r²SCAN", "program": "our DFT code", "energy_above_hull_meV_per_atom": 9, "magnetic_order": "ferromagnetic", "kind_of_order_is_decided_in_this_method": false}, "notes_on_the_results": {"notes": ["The remaining notes are on the crystal's structure and ground state.", "The magnetic order is undecided, since the lowest states are too close to rank with confidence.", "The gap depends on the order: in r²SCAN and on the same k-points, another state, with opposed spins and no net moment, has a gap that is 0.14 eV wider.", "Without a U, the gap in r²SCAN of a compound with moments on an open d shell can be several times too narrow."]}, "run_times": {"this_property": ["Our DFT code, r²SCAN single point with Bader charges (12 atoms, 392 k-points, spin-polarised): 31 s on 16 vCPUs (Intel Xeon)."]}}